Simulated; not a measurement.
{"formula": "VRuP", "space_group": "P2_1/m", "property": "orbital make-up of the electronic states", "method": {"name": "r²SCAN, with Löwdin's projections of the states", "program": "our DFT code", "known_error": "In our tests on 61 crystals, our DFT code and VASP agreed within 0.05 eV on a centre and 1 point on a share nine times in ten, but another choice of orbitals often changes a share by 10 to 60% of itself, and typically moves a centre by 0.1 eV, or by 0.3 for an early metal's d and 0.7 for a metal's p."}, "notes": ["Our DFT code projects the states on free atoms' orbitals, made orthogonal by Löwdin's method, and our own script averages over energy, so counts and shares are approximate.", "A shell's centre is the mean energy of the middle 80% of its filled states, over all its element's atoms, and its marks are the means around their 10% and 90% points. Its count includes its share of the bonds, so a formally empty shell has one too.", "Energies are from the Fermi level, and states are counted down to −12 eV, or −17 for V 3d and P 3p. A shell may have gaps between its marks, so its centre is a mean and needn't be a level. Weight in a distant band can pull a mark far out, and the centre too.", "Densities of states are of both spins, and are converged to about 5%, except beside narrow peaks and in dips. Those at the Fermi level are averaged over about 0.1 eV, so beside a steep edge they take in its tail.", "The rest of the states lies in shells that aren't named, such as most elements' outer s, or in no orbital, as between the atoms. Most metals' empty p shells aren't projected on, so their neighbours' counts and shares take in part of that weight.", "The remaining notes are on the crystal's structure and ground state.", "r²SCAN can give a metal moments that are too large, or that the real one lacks, and can choose the wrong order.", "r²SCAN's large moments on V made several metals' volumes over 5% too large in our tests."], "caution": "The crystal's structure or ground state is in some doubt; see the notes after the results.", "values": {"filled_shells": {"V 3d": {"electrons_per_atom": 3.9, "centre_eV": -1.76, "lower_mark_eV": -5.2, "upper_mark_eV": -0.3}, "Ru 4d": {"electrons_per_atom": 7.3, "centre_eV": -3.14, "lower_mark_eV": -6.1, "upper_mark_eV": -0.9}, "P 3p": {"electrons_per_atom": 3.6, "centre_eV": -5.22, "lower_mark_eV": -7.0, "upper_mark_eV": -2.0}}, "states_at_the_fermi_level_per_eV_per_atom": 0.43, "mean_states_per_eV_per_atom_in_ranges_from_the_fermi_level": {"−1.5 to 0 eV": 0.89, "−0.3 to 0 eV": 0.63, "0 to 0.3 eV": 0.43, "0 to 1.5 eV": 0.64}, "shares_at_the_fermi_level_percent": {"V 3d": 59, "Ru 4d": 27, "P 3p": 6, "the rest": 7}, "states_at_the_fermi_level_per_eV_per_atom_of_its_element": {"V 3d": 0.77, "Ru 4d": 0.35, "P 3p": 0.083}}, "structure": {"cell": {"a": 6.06, "b": 3.762, "c": 10.478, "beta": 91.51}, "sites": [["V", "2e", 0.0164, 0.25, 0.2123], ["V", "2e", 0.5345, 0.25, 0.1193], ["V", "2e", 0.6593, 0.25, 0.4219], ["Ru", "2e", 0.0263, 0.25, 0.5894], ["Ru", "2e", 0.1541, 0.25, 0.9647], ["Ru", "2e", 0.6385, 0.25, 0.7056], ["P", "2e", 0.2454, 0.25, 0.4111], ["P", "2e", 0.2727, 0.25, 0.7558], ["P", "2e", 0.767, 0.25, 0.9139]], "relaxed_in": "r²SCAN", "starting_structure": "a calculated one from the Alexandria database"}, "ground_state": {"method": "r²SCAN", "program": "our DFT code", "energy_above_hull_meV_per_atom": 40, "magnetic_order": "antiferromagnetic", "kind_of_order_is_decided_in_this_method": false}, "notes_on_the_results": {"notes": ["Within 1.5 eV of the Fermi level the density of states, per eV and atom and averaged over about 0.1 eV, is highest (1.09) at −0.65 eV. Within 1.5 eV of the Fermi level it is lowest (0.34) at +0.40 eV.", "The remaining notes are on the crystal's structure and ground state.", "The crystal lies 40 meV per atom above another structure of this formula, one built by analogy with a form of TaRuP, in space group Pnma.", "The magnetic order is undecided, since the lowest states are too close to rank with confidence."]}, "run_times": {"this_property": ["Our DFT code, r²SCAN single point with density of states (36 atoms, 180 k-points, 792-point k-mesh for the density of states, spin-polarised): 10 min on 16 vCPUs (Intel Xeon)."]}}